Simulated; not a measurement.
{"formula": "Bi3InO6", "space_group": "R-3", "property": "surface energy and band edges", "of": {"face": "(1 0 -1 1)", "terminations": ["O, with Bi at 0.37 Å beneath it as cut", "O, with Bi at 0.42 Å beneath it as cut"]}, "method": {"name": "r²SCAN on a slab", "program": "dft"}, "notes": ["The slab's two sides differ, so its energy and stress are their means, and any pair of numbers is in the order of the terminations.", "The slab is bare and stoichiometric. A learned potential (PET-OMat) chose its cut.", "The values leave out spin–orbit coupling.", "The remaining notes are on the crystal's structure and ground state.", "With spin–orbit coupling a gap in r²SCAN is usually too narrow, so it needn't be nearer the real one than the gap without."], "caution": "Some of these results are doubtful; see the notes after them.", "structure": {"cell": {"a": 10.327, "c": 10.749}, "sites": [["Bi", "18f", 0.05, 0.2571, 0.2031], ["In", "3a", 0, 0, 0], ["In", "3b", 0, 0, 0.5], ["O", "18f", 0.0202, 0.1725, 0.8715], ["O", "18f", 0.0562, 0.2017, 0.3936]], "relaxed_in": "r²SCAN", "starting_structure": "a calculated one from the Alexandria database", "slab": {"atoms": 60, "thickness_A": 20.6, "surface_cell": {"a": 6.96, "b": 6.96, "gamma": 95.9}}}, "values": {"mean_surface_energy_J_per_m2": null, "ionisation_energy_eV": null, "electron_affinity_eV": null}, "ground_state": {"method": "r²SCAN", "program": "dft", "energy_above_hull_meV_per_atom": 59, "magnetic_order": "none"}, "notes_on_the_results": {"notes": ["As cut, the slab has an electric field inside, from a polar cut or from charge that passes between its sides, and it wasn't relaxed. Another termination of this face needn't have one. Such a field tilts a slab's levels, and makes its energy depend on its thickness. So its figures are unreliable, and none is given as a value.", "The cut breaks 8.3 Bi–O (2.14 to 2.42 Å) and 2.1 In–O (2.18 Å) bonds per nm², besides 4.2 Bi–O (2.72 to 2.86 Å) contacts, for the two new faces together.", "The remaining notes are on the crystal's structure and ground state.", "Without spin–orbit coupling, a wide gap in r²SCAN of an oxide of Bi is typically within about 10% of the measured edge of absorption."], "on_the_method": {"known_error": "None applies, since it gives no value."}}, "run_times": {"this_property": ["The learned potential PET-OMat, first guess at the structure, which DFT may not use (20 atoms): 10 s on 4 vCPUs (AMD EPYC).", "The learned potential PET-OMat, screening and relaxations of candidate slabs, 4 runs (at most 128 atoms): from 1.7 min (1 face) to 5.3 min (14 faces) on 16 vCPUs, summing to 11 min.", "r²SCAN relaxation in a fixed cell, 4 runs (cell with vacuum): from 32 s (60 atoms, 6 k-points, 8 steps) to 2.8 min (160 atoms, 3 k-points, 8 steps) on 16 vCPUs, summing to 5.5 min.", "r²SCAN single point, 10 runs: from 23 s (60 atoms, 9 k-points, cell with vacuum) to 4.8 min (60 atoms, 64 k-points, cell with vacuum) on 16 vCPUs, summing to 16 min.", "r²SCAN single point, 4 runs (20 atoms): from 9 s to 28 s (both of those: 36 k-points) on 4 vCPUs, summing to 60 s.", "r²SCAN single point with band energies (160 atoms, 3 k-points, bands at 11 k-points, cell with vacuum): 1.8 min on 16 vCPUs (AMD EPYC).", "r²SCAN single point with band energies, 2 runs (20 atoms, bands at 1 k-point): 5 s (3×3×3 k-mesh) and 8 s (54 k-points) on 4 vCPUs (AMD EPYC).", "HSE06 single point with band energies (20 atoms, 54 k-points, bands at 3 k-points): 30 s on 16 vCPUs (AMD EPYC).", "HSE06 single point (100 atoms, 2 k-points, cell with vacuum): 4.8 min on 16 vCPUs (Intel Xeon).", "Together these used 10 vCPU-hours.", "These runs were for 5 cuts of its faces together."]}}